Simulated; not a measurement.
{"formula": "Ti8ZnBi2", "space_group": "C2/m", "property": "Bader charges", "method": {"name": "r²SCAN, with Bader's analysis of the density", "program": "our DFT code", "known_error": "In our tests on over 100 crystals, our DFT code's and VASP's mean charges of an element differed by 0.01 e in the median, and by about 0.3 e at most, in perchlorates, where our DFT code's match a calculation with all the electrons."}, "notes": ["Sites are numbered by element in the order of the structure's list, and are given only where an element's atoms differ by 0.05 e or more.", "A Bader charge is not an oxidation state: in a salt it's usually smaller, and in an alloy it also counts how the atoms share the space.", "Our own script averages the atoms' charges, and gives any maximum of the density on a bond between two like atoms of a non-metal or metalloid to those atoms.", "Electrons between the atoms, as in an electride, count as an atom's unless the density has a maximum there.", "The values leave out spin–orbit coupling.", "The remaining notes are on the crystal's structure and ground state.", "r²SCAN can give a metal moments that are too large, or that the real one lacks, and can choose the wrong order."], "caution": "The crystal's structure or ground state is in some doubt; see the notes after the results.", "values": {"mean_charges_e": {"Ti": 0.52, "Zn": -1.35, "Bi": -1.42}, "charges_of_unlike_sites_e": {"Ti1": 0.35, "Ti2": 0.63, "Ti3": 0.63, "Ti4": 0.49}, "mean_basin_volumes_Å3": {"Ti": 15.2, "Zn": 21.1, "Bi": 30.7}}, "structure": {"cell": {"a": 15.955, "b": 3.84, "c": 7.102, "beta": 110.06}, "sites": [["Ti", "4i", 0.0759, 0, 0.4429], ["Ti", "4i", 0.1717, 0, 0.926], ["Ti", "4i", 0.366, 0, 0.8026], ["Ti", "4i", 0.4592, 0, 0.2424], ["Zn", "2a", 0, 0, 0], ["Bi", "4i", 0.2907, 0, 0.3386]], "relaxed_in": "r²SCAN", "starting_structure": "a calculated one from the Alexandria database"}, "ground_state": {"method": "r²SCAN", "program": "our DFT code", "energy_above_hull_meV_per_atom": 62, "magnetic_order": "antiferromagnetic"}, "notes_on_the_results": {"notes": ["The remaining notes are on the crystal's structure and ground state.", "In its magnetic order, a distortion strains the crystal by up to 0.3% and shifts atoms by up to 0.01 Å, which is averaged out in the structure that is given."]}, "run_times": {"this_property": ["Our DFT code, r²SCAN single point with Bader charges (22 atoms, 240 k-points, spin-polarised): 3.6 min on 16 vCPUs (AMD EPYC)."]}}